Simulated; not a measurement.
{"formula": "Ge2TeSe", "space_group": "R3m", "property": "band gap", "method": {"name": "HSE06, without phonons or spin–orbit coupling, but for the values that name the coupling", "program": "dft"}, "notes": ["HSE06's band edges were sought on its k-mesh, at points where the ground state's bands lie at or near their edges, and where its own levels pointed to a narrower gap. So a place that symmetry doesn't fix is usually taken from those bands, and is only rough.", "The change that spin–orbit coupling makes to the gap is from HSE06 made self-consistent with it.", "In our tests on 16 gaps under 4 eV, HSE06 with the coupling was 0.2 eV narrower than measured on average, and it can be 1 eV narrower in an ionic crystal.", "Coordinates of k are in the reciprocal axes of the conventional cell."], "caution": "The crystal's structure or ground state is in some doubt; see the notes after the results.", "structure": {"cell": {"a": 3.941, "c": 23.933}, "sites": [["Ge", "3a", 0, 0, 0], ["Ge", "3a", 0, 0, 0.17], ["Te", "3a", 0, 0, 0.5681], ["Se", "3a", 0, 0, 0.3864]], "relaxed_in": "r²SCAN+rVV10", "starting_structure": "a calculated one from the Alexandria database"}, "values": {"band_gap_eV": 0.45, "gap_type": "indirect", "valence_top_at": "near k = (0.04, 0.04, 0)", "conduction_bottom_at": "near k = (0.4, 0, 0.93)", "least_direct_gap_eV": 1.43, "least_direct_gap_at": "near k = (0, 0.14, 1)", "band_gap_with_spin_orbit_eV": 0.29, "least_direct_gap_with_spin_orbit_eV": 1.34}, "ground_state": {"method": "r²SCAN+rVV10", "program": "dft", "energy_above_hull_meV_per_atom": 85, "band_gap_eV": 0.26, "band_gap_with_spin_orbit_eV": 0.12, "magnetic_order": "none"}, "notes_on_the_results": {"notes": ["The remaining notes are on the crystal's structure and ground state.", "Another structure of this formula, one from the Materials Project in space group R-3m, whose strongest bonds, judged by their lengths, form a three-dimensional network, lies 11 meV per atom below the crystal."], "on_the_method": {"known_error": "In our tests on 27 semiconductors to which it gave under 1 eV, HSE06 missed the measured gap by 0.2 eV on average."}}, "run_times": {"this_property": ["HSE06 single point with band energies, 2 runs (4 atoms): 7 s (49 k-points, bands at 3 k-points) and 25 s (196 k-points, bands at 7 k-points) on 16 vCPUs (AMD EPYC).", "HSE06+SOC single point with band energies (4 atoms, 49 k-points, bands at 3 k-points): 64 s on 16 vCPUs (AMD EPYC).", "Together these used 26 vCPU-minutes."]}}